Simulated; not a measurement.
{"formula": "BaPd2Al5", "space_group": "Immm", "property": "relaxed structure and formation energy", "method": {"name": "r²SCAN", "program": "dft", "known_error": "On alloys and other crystals with few anions or none in our tests, it missed measured formation enthalpies by 0.05 eV per atom and volumes by 1.5% on average. Its competing phases and elements may have used any of our builds. Put on one zero, their energies agreed within 0.13 meV per atom in nine of ten, but about one magnetic run in fifty ended in another state."}, "notes": ["A learned potential took the relaxation's first steps, and DFT finished it. No distortion of lower symmetry was looked for, except any that an order of spins or orbitals brings, so the crystal may be unstable against one.", "The hull is built from a list of measured and predicted phases of these elements, in the same method. Most of those were relaxed by a learned potential and then loosely by DFT, which in a few left the potential's cell as it was.", "In our tests the cohesive energies of 22 transition metals missed by 0.4 eV per atom on average, and a compound carries its elements' errors in proportion.", "The states at the Fermi level are averaged over about 0.1 eV.", "A label such as Al1 counts that element's sites, in the structure's order.", "The formation energy is relative to bcc Ba, fcc Pd (ferromagnetic in r²SCAN, unlike the real metal; the moments lower that metal by about 10 meV per Pd atom) and fcc Al.", "Our list of phases has no other structure of this formula, so none was compared."], "structure": {"cell": {"a": 4.205, "b": 7.337, "c": 10.294}, "sites": [["Ba", "2a", 0, 0, 0], ["Pd", "4j", 0.5, 0, 0.2685], ["Al", "2d", 0.5, 0, 0.5], ["Al", "8l", 0, 0.1868, 0.3398]], "relaxed_in": "r²SCAN", "before_relaxation": {"source": "a calculated one from the Open Quantum Materials Database", "space_group": "Immm", "cell": {"a": 4.223, "b": 7.358, "c": 10.313}, "sites": [["Ba", "2a", 0, 0, 0], ["Pd", "4j", 0.5, 0, 0.2677], ["Al", "2d", 0.5, 0, 0.5], ["Al", "8l", 0, 0.1874, 0.3415]]}}, "values": {"formation_energy_eV_per_atom": -0.637, "energy_above_hull_meV_per_atom": 0, "cohesive_energy_eV_per_atom": 4.16, "band_gap_eV": 0.0, "states_at_fermi_level_per_eV_per_atom": 0.3, "unenhanced_sommerfeld_coefficient_mJ_per_K2_per_mol_of_atoms": 0.7, "density_g_per_cm3": 5.07, "volume_Å3_per_atom": 19.85, "magnetic_order": "none", "dimensions_of_bonding": 3, "is_polar": false, "nearest_neighbours_Å": {"Pd–Al": 2.38, "Ba–Pd": 3.47}, "neighbours": {"Ba": "4 Pd at 3.47 Å, 14 Al (8 at 3.52, 2 at 3.67 and 4 at 3.76 Å) and 2 Ba at 4.20 Å", "Pd": "7 Al (1 at 2.38, 2 at 2.55 and 4 at 2.61 Å) and 2 Ba at 3.47 Å", "Al1": "2 Pd at 2.38 Å (180° apart), 8 Al at 3.00 Å and 2 Ba at 3.67 Å", "Al2": "3 Pd (1 at 2.55 and 2 at 2.61 Å), 6 Al at 2.74 to 3.30 Å and 3 Ba (2 at 3.52 and 1 at 3.76 Å)"}, "lowest_mixture_of_other_formulas": [{"formula": "Pd2Al3", "space_group": "P-3m1", "share_of_atoms": 0.446, "formation_energy_eV_per_atom": -0.804, "structure_is_from": "the Materials Project"}, {"formula": "BaPdAl2", "space_group": "Cmcm", "share_of_atoms": 0.286, "formation_energy_eV_per_atom": -0.642, "structure_is_by_analogy": true}, {"formula": "BaAl4", "space_group": "I4/mmm", "share_of_atoms": 0.268, "formation_energy_eV_per_atom": -0.28, "structure_is_from": "the Materials Project"}], "energy_above_that_mixture_meV_per_atom": -19}, "notes_on_the_results": {"notes": ["The relaxed crystal is itself among the listed phases, one from OQMD.", "No moments survive from a start with parallel spins."]}, "run_times": {"relaxation_and_ground_state": ["The learned potential PET-MAD, first guess at the structure, which DFT may not use (8 atoms): 12 s on 4 vCPUs (Intel Xeon).", "r²SCAN single point, 3 runs (8 atoms): from 5 s (72 k-points, spin-polarised) to 8 s (288 k-points, light settings) on 4 vCPUs, summing to 21 s.", "r²SCAN single point (8 atoms, 288 k-points, spin-polarised, light settings): 3 s on 16 vCPUs (AMD EPYC).", "r²SCAN relaxation (8 atoms, 288 k-points, 5 steps): 15 s on 4 vCPUs (Intel Xeon 6975P-C).", "r²SCAN single point with band energies (8 atoms, 288 k-points, bands at 244 k-points): 16 s on 4 vCPUs (Intel Xeon 6975P-C).", "Together these used 5.1 vCPU-minutes."]}}